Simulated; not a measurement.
{"formula": "MgIn5Sn4", "space_group": "P4/mmm", "property": "Mössbauer parameters", "of": {"nucleus": "119Sn"}, "method": {"name": "r²SCAN", "program": "dft", "known_error": "In our tests its isomer shifts missed 27 measured ones by 0.12 mm/s on average, and its splittings were typically a quarter off, and too large for tin(II)."}, "notes": ["The parameters are for atoms at rest. Velocities are for the γ ray of 23.87 keV. The splitting has the sign of eQVzz, for the excited level's tabulated quadrupole moment Q of −132 mb (Stone, IAEA, INDC(NDS)-0833, 2021). A site's number counts its element's sites in the structure's order.", "The isomer shift is against CaSnO₃ or SnO₂, from the density at the nucleus by a straight line that is fitted to the measured shifts of 27 sites. How well it ranks similar crystals hasn't been tested.", "Spin–orbit coupling is left out, which can move the gradients at and beside In and Sn. In our tests it moved some heavy elements' by next to nothing, and Bi's in Bi₂Se₃ by over half.", "The remaining notes are on the crystal's structure and ground state.", "r²SCAN puts grey tin, the reference for Sn, about 0.1 eV per atom too far below white tin, the metal (against the real difference in Mehl et al., arXiv:2010.07168). So a metal's formation energy can be about 0.1 eV too high for each Sn atom, as our fit to measured intermetallics also finds, with a wide scatter. That changes its energy above the hull only where elemental Sn is a competing phase."], "structure": {"cell": {"a": 4.044, "c": 16.038}, "sites": [["Mg", "1a", 0, 0, 0], ["In", "1d", 0.5, 0.5, 0.5], ["In", "2h", 0.5, 0.5, 0.0979], ["In", "2h", 0.5, 0.5, 0.2968], ["Sn", "2g", 0, 0, 0.1905], ["Sn", "2g", 0, 0, 0.3936]], "relaxed_in": "r²SCAN", "starting_structure": "a calculated one from the Alexandria database"}, "values": {"sites": {"Sn1": {"isomer_shift_mm_per_s": 2.71, "quadrupole_splitting_mm_per_s": 0.41, "Vzz_1e21_V_per_m2": -4.98, "asymmetry": 0, "Vzz_axis": "along c (along its bonds to Mg and Sn)"}, "Sn2": {"isomer_shift_mm_per_s": 2.87, "quadrupole_splitting_mm_per_s": -0.25, "Vzz_1e21_V_per_m2": 3.0, "asymmetry": 0, "Vzz_axis": "along c (towards a neighbouring Sn)"}}, "mean_isomer_shift_mm_per_s": 2.79}, "ground_state": {"method": "r²SCAN", "program": "dft", "energy_above_hull_meV_per_atom": 124, "magnetic_order": "none"}, "notes_on_the_results": {"notes": ["At Sn2, a coarser mesh of k-points changes the quadrupole splitting by 0.03 mm/s.", "By Löwdin's projections, Sn1's valence shell holds 1.57 s and 2.44 p electrons, of which the p orbital along the axis of Vzz holds 0.90 electrons, and the two across it 0.77 each on average; Sn2's valence shell holds 1.59 s and 2.28 p electrons, of which the p orbital along the axis of Vzz holds 0.74 electrons, and the two across it 0.77 each on average. These counts move charge from anions to cations, so they compare only between sites with like neighbours, and to about 0.03 electron. In our tests an imbalance of under 0.2 electron followed the gradient poorly. In a few test crystals an s electron was worth about +3.6 mm/s of shift, and a p electron −0.4."]}, "run_times": {"this_property": ["r²SCAN single point with electric field gradients, 2 runs (10 atoms): 10 s (726 k-points) and 14 s (1,536 k-points) on 16 vCPUs (AMD EPYC).", "r²SCAN single point (10 atoms, 324 k-points): 24 s on 4 vCPUs (AMD EPYC).", "Together these used 8.0 vCPU-minutes."]}}